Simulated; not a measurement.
{"formula": "BeO", "space_group": "F-43m", "property": "relaxed structure and formation energy", "method": {"name": "r²SCAN", "program": "dft", "known_error": "On oxides and halides in our tests, it missed measured formation enthalpies by 0.07 eV per atom and volumes by 1% on average. Its competing phases and elements may have used any of our builds. Put on one zero, their energies agreed within 0.13 meV per atom in nine of ten, but about one magnetic run in fifty ended in another state."}, "notes": ["A learned potential took the relaxation's first steps, and DFT finished it. No distortion of lower symmetry was looked for, except any that an order of spins or orbitals brings, so the crystal may be unstable against one.", "The hull is built from a list of measured and predicted phases of these elements, in the same method. Most of those were relaxed by a learned potential and then loosely by DFT, which in a few left the potential's cell as it was.", "The formation energy is relative to hcp Be and O₂ molecules.", "The relaxed crystal is itself among the listed phases, one from the Materials Project.", "The gap in r²SCAN is typically 20 to 30% too narrow, by our tests."], "values": {"formation_energy_eV_per_atom": -2.971, "energy_above_hull_meV_per_atom": 7, "cohesive_energy_eV_per_atom": 6.29, "band_gap_eV": 7.79, "gap_is_direct": false, "least_direct_gap_eV": 8.51, "density_g_per_cm3": 3.04, "volume_Å3_per_atom": 6.84, "magnetic_order": "none", "dimensions_of_bonding": 3, "is_polar": false, "nearest_neighbours_Å": {"Be–O": 1.64}, "neighbours": {"Be": "4 O at 1.64 Å [BeO₄ tetrahedron]", "O": "4 Be at 1.64 Å"}, "shortest_distances_of_other_pairs_Å": {"Be–Be": 2.68}, "lowest_mixture_of_other_formulas": [{"formula": "O2", "space_group": "C2/m", "share_of_atoms": 0.5, "formation_energy_eV_per_atom": -0.028, "structure_is_from": "the Materials Project"}, {"formula": "Be", "share_of_atoms": 0.5}], "energy_above_that_mixture_meV_per_atom": -2957}, "measured": ["Measured on BeO (wurtzite, P63mc): band gap 10.6 eV.", "Measured on BeO (P63mc): band gap 10.6 eV.", "Measured on BeO (P63mc): band gap 10.5 eV (300 K, average over anisotropy).", "Measured on BeO (P63mc): cohesive energy 1183.1 kJ/mol (298.15 K, enthalpy of atomisation at 298 K).", "Measured on BeO (hexagonal, P63mc): cohesive energy 6.0403 eV per atom (0 K).", "Measured on BeO (P63mc): cohesive energy 6.07 eV per atom (atomization enthalpy at 298 K, from measured heats, thermochemical cycle).", "Measured on BeO (bromellite, P63mc): density 3.02 g/cm³.", "Measured on BeO (P63mc): density 3.02 g/cm³ (theoretical density).", "Measured on BeO (P63mc): density 3.01 g/cm³ (theoretical density).", "Measured on BeO (bromellite, P63mc): formation enthalpy -598.7 kJ/mol, or -3.1027 eV/atom (298 K).", "Measured on BeO (α, P63mc): formation enthalpy -145.4 kcal/mol (298 K).", "Measured on BeO (P63mc): formation enthalpy -611 kJ/mol (298 K).", "Measured on BeO (P63mc): volume 6.90 Å³/atom (diffraction)."], "structure": {"cell": {"a": 3.796}, "sites": [["Be", "4a", 0, 0, 0], ["O", "4c", 0.25, 0.25, 0.25]], "relaxed_in": "r²SCAN", "before_relaxation": {"source": "a calculated one from the Alexandria database", "space_group": "F-43m", "cell": {"a": 3.824}, "sites": [["Be", "4a", 0, 0, 0], ["O", "4c", 0.25, 0.25, 0.25]]}}, "notes_on_the_results": {"notes": ["Through its 4 O, Be shares corners with 12 Be (Be–O–Be 109°).", "The crystal lies 7 meV per atom above another structure of this formula, a measured one (COD 9008861) in space group P6_3mc. That structure has a formation energy of −2.978 eV per atom and 6.8 Å³ per atom, and is listed with 4 atoms in its primitive cell. On its own mesh of k-points, that structure's gap is 8.6 eV in r²SCAN.", "No moments survive from a start with parallel spins.", "The band gap is indirect, from Γ to X. The least direct gap lies at Γ."]}, "run_times": {"relaxation_and_ground_state": ["The learned potential PET-MAD, first guess at the structure, which DFT may not use (2 atoms): 14 s on 4 vCPUs (Intel Xeon).", "r²SCAN single point, 2 runs (2 atoms): 4 s (9×9×9 k-mesh, spin-polarised) and 5 s (14×14×14 k-mesh) on 4 vCPUs (AMD EPYC).", "r²SCAN relaxation (2 atoms, 9×9×9 k-mesh, 5 steps): 5 s on 4 vCPUs (AMD EPYC).", "r²SCAN single point with band energies, 3 runs (2 atoms, 9×9×9 k-mesh): from 3 s (bands at 18 k-points) to 5 s (bands at 132 k-points) on 4 vCPUs (AMD EPYC), summing to 11 s.", "Together these used 2.6 vCPU-minutes."]}}